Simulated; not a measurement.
{"formula": "Ag2PdF7", "space_group": "C2/c", "property": "a calculation that gave no result", "of": {"calculation": "a fit to the energies of spin orders", "settings": {"transition": "Curie"}}, "method": {"name": "a fit to the energies of spin orders, for the crystal as relaxed in r²SCAN", "program": "The DFT code for the ground state"}, "notes": ["The remaining notes are on the crystal's structure and ground state.", "r²SCAN can choose the wrong magnetic order, or give one to a crystal that really has none."], "caution": "The crystal's structure or ground state is in some doubt; see the notes after the results.", "structure": {"cell": {"a": 10.653, "b": 7.364, "c": 9.166, "beta": 121.81}, "sites": [["Ag", "8f", 0.1642, 0.1305, 0.2032], ["Pd", "4e", 0, 0.6798, 0.25], ["F", "4e", 0, 0.1836, 0.25], ["F", "8f", 0.0294, 0.3152, 0.9753], ["F", "8f", 0.1562, 0.1454, 0.8159], ["F", "8f", 0.1572, 0.4945, 0.8162]], "relaxed_in": "r²SCAN", "starting_structure": "a calculated one from the Alexandria database"}, "ground_state": {"method": "r²SCAN", "program": "dft", "energy_above_hull_meV_per_atom": 63, "magnetic_order": "ferromagnetic", "kind_of_order_is_decided_in_this_method": false}, "notes_on_the_results": {"notes": ["The calculation in r²SCAN gave no ordering temperature. The couplings were to be fitted to the energies of collinear orders. 13 runs were made, in cells of up to 40 atoms, of which 6 are left out, for moments that changed their sizes or directions. The k-meshes have 36 to 60 points. That leaves too few to fix the couplings, so there are no values. Spins that turn over or change size with their order don't follow a Heisenberg model.", "The remaining notes are on the crystal's structure and ground state.", "The magnetic order is undecided, since the lowest states are too close to rank with confidence.", "Where a spin is spread over several atoms, as here, the gap in r²SCAN was typically about half of HSE06's in our tests."]}, "run_times": {"this_calculation": ["r²SCAN single point, 13 runs (spin-polarised): from 11 s (20 atoms, 60 k-points) to 43 s (40 atoms, 36 k-points) on 16 vCPUs, summing to 5.5 min."]}}